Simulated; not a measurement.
{"formula": "HfCoSi3", "space_group": "Cmmm", "property": "orbital make-up of the electronic states", "method": {"name": "r²SCAN, with Löwdin's projections of the states", "program": "our DFT code", "known_error": "In our tests on 61 crystals, our DFT code and VASP agreed within 0.05 eV on a centre and 1 point on a share nine times in ten, but another choice of orbitals often changes a share by 10 to 60% of itself, and typically moves a centre by 0.1 eV, or by 0.3 for an early metal's d and 0.7 for a metal's p."}, "notes": ["Our DFT code projects the states on free atoms' orbitals, made orthogonal by Löwdin's method, and our own script averages over energy, so counts and shares are approximate.", "A shell's centre is the mean energy of the middle 80% of its filled states, over all its element's atoms, and its marks are the means around their 10% and 90% points. Its count includes its share of the bonds, so a formally empty shell has one too.", "Energies are from the Fermi level, and states are counted down to −12 eV, or −17 for Hf 5d and Si 3p. A shell may have gaps between its marks, so its centre is a mean and needn't be a level. Weight in a distant band can pull a mark far out, and the centre too.", "Densities of states are of both spins, and are converged to about 5%, except beside narrow peaks and in dips. Those at the Fermi level are averaged over about 0.1 eV, so beside a steep edge they take in its tail.", "The rest of the states lies in shells that aren't named, such as most elements' outer s, or in no orbital, as between the atoms. Most metals' empty p shells aren't projected on, so their neighbours' counts and shares take in part of that weight.", "These states are calculated without spin–orbit coupling, which would split Hf 5d.", "The remaining notes are on the crystal's structure and ground state.", "r²SCAN puts the magnetic metals Cr, Fe and Co too low in energy beside many of their compounds, so one that has been made can seem unstable, most of all where that element is among its competing phases."], "values": {"filled_shells": {"Hf 5d": {"electrons_per_atom": 3.2, "centre_eV": -3.07, "lower_mark_eV": -8.0, "upper_mark_eV": -0.6}, "Co 3d": {"electrons_per_atom": 8.1, "centre_eV": -2.38, "lower_mark_eV": -4.5, "upper_mark_eV": -0.9}, "Si 3p": {"electrons_per_atom": 2.8, "centre_eV": -4.41, "lower_mark_eV": -9.0, "upper_mark_eV": -1.4}}, "states_at_the_fermi_level_per_eV_per_atom": 0.26, "mean_states_per_eV_per_atom_in_ranges_from_the_fermi_level": {"−1.5 to 0 eV": 0.56, "−0.3 to 0 eV": 0.28, "0 to 0.3 eV": 0.26, "0 to 1.5 eV": 0.22}, "shares_at_the_fermi_level_percent": {"Co 3d": 32, "Hf 5d": 32, "Si 3p": 25, "the rest": 11}, "states_at_the_fermi_level_per_eV_per_atom_of_its_element": {"Hf 5d": 0.41, "Co 3d": 0.42, "Si 3p": 0.11}}, "structure": {"cell": {"a": 3.818, "b": 20.381, "c": 3.752}, "sites": [["Hf", "4i", 0, 0.1713, 0], ["Co", "4j", 0, 0.3866, 0.5], ["Si", "4i", 0, 0.442, 0], ["Si", "4j", 0, 0.0584, 0.5], ["Si", "4j", 0, 0.2823, 0.5]], "relaxed_in": "r²SCAN", "starting_structure": "a calculated one from the Alexandria database"}, "ground_state": {"method": "r²SCAN", "program": "our DFT code", "energy_above_hull_meV_per_atom": 35, "magnetic_order": "none"}, "notes_on_the_results": {"notes": ["Within 1.5 eV of the Fermi level the density of states, per eV and atom and averaged over about 0.1 eV, is highest (0.78) at −0.90 eV. Within 1.5 eV of the Fermi level it is lowest (0.12) at +0.80 eV."]}, "run_times": {"this_property": ["Our DFT code, r²SCAN single point with density of states (10 atoms, 10×10×10 k-mesh, 18×18×18 k-mesh for the density of states): 60 s on 16 vCPUs (AMD EPYC)."]}}